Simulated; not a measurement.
{"formula": "ThSnCl6", "space_group": "P-31c", "property": "band gap", "method": {"name": "HSE06, without phonons or spin–orbit coupling, but for the values that name the coupling", "program": "dft", "known_error": "In our tests on 31 oxides and halides of Zn, Cd, Ga, In, Ge, Sn or Sb, HSE06's gap was nearly always narrower than the measured one, by 0.55 eV on average."}, "notes": ["The change that spin–orbit coupling makes to the gap is from HSE06 made self-consistent with it."], "structure": {"cell": {"a": 6.644, "c": 12.709}, "sites": [["Th", "2c", "1/3", "2/3", 0.25], ["Sn", "2b", 0, 0, 0], ["Cl", "12i", -0.0058, 0.3444, 0.1277]], "relaxed_in": "r²SCAN+rVV10", "starting_structure": "a calculated one, made by putting other elements into a structure from the Materials Project or the Crystallography Open Database and relaxing it with the learned potential PET-OMat"}, "values": {"band_gap_eV": 3.96, "gap_type": "indirect", "valence_top_at": "Γ", "conduction_bottom_at": "M", "least_direct_gap_eV": 4.23, "least_direct_gap_at": "Γ", "band_gap_with_spin_orbit_eV": 3.87, "least_direct_gap_with_spin_orbit_eV": 4.05}, "ground_state": {"method": "r²SCAN+rVV10", "program": "dft", "energy_above_hull_meV_per_atom": 75, "band_gap_eV": 3.41, "band_gap_with_spin_orbit_eV": 3.23, "magnetic_order": "none"}, "run_times": {"this_property": ["HSE06 single point with band energies, 2 runs (16 atoms, 12 k-points): 17 s (bands at 1 k-point) and 22 s (bands at 4 k-points) on 16 vCPUs (Intel Xeon).", "HSE06+SOC single point with band energies (16 atoms, 12 k-points, bands at 1 k-point): 77 s on 32 vCPUs (Intel Xeon).", "Together these used 51 vCPU-minutes."]}}